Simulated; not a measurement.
{"formula": "Sr2MgRh3As4", "space_group": "P-4m2", "property": "plasma frequency and Fermi velocity", "method": {"name": "r²SCAN", "program": "The DFT code and BoltzTraP2 26.3.1", "known_error": "In our tests on 28 metals, its plasma frequencies missed the measured ones by 13% in the median and were mostly too high, most of all in the magnets Fe and FeSn, at 1.7 and 2.6 times the measured."}, "notes": ["BoltzTraP2 interpolated the bands from 660 irreducible k-points. The sums over the Fermi surface are at 300 K, without spin–orbit coupling. The plasma frequency is Drude's, unscreened. All electrons are taken to have one mean free path λ, which isn't calculated. Correlations that make electrons heavier are left out."], "values": {"plasma_frequency_eV": 4.0, "rms_fermi_velocity_1e5_m_per_s": 5.05, "resistivity_times_mean_free_path_1e-16_ohm_m2": 16.5, "lowest_plasma_frequency_eV": 2.23, "highest_plasma_frequency_eV": 4.64, "resistivity_times_mean_free_path_along_best_axis_1e-16_ohm_m2": 12.4, "resistivity_times_mean_free_path_along_worst_axis_1e-16_ohm_m2": 46.7}, "structure": {"cell": {"a": 4.371, "c": 10.283}, "sites": [["Sr", "2g", 0, 0.5, 0.2616], ["Mg", "1a", 0, 0, 0], ["Rh", "1b", 0.5, 0.5, 0], ["Rh", "2g", 0, 0.5, 0.6093], ["As", "1c", 0.5, 0.5, 0.5], ["As", "1d", 0, 0, 0.5], ["As", "2g", 0, 0.5, 0.8556]], "relaxed_in": "r²SCAN", "starting_structure": "a calculated one from the Alexandria database"}, "ground_state": {"method": "r²SCAN", "program": "dft", "energy_above_hull_meV_per_atom": 112, "magnetic_order": "none"}, "notes_on_the_results": {"notes": ["The plasma frequency is 4.64 eV in the ab plane and 2.23 along c, with a root mean square of 4.00. On their own k-mesh, these sums have 0.47 states per eV and atom at the Fermi level.", "The resistivity times λ is 12.4 × 10⁻¹⁶ Ω m² in the ab plane and 46.7 along c, with a harmonic mean of 16.5."]}, "run_times": {"this_property": ["r²SCAN single point with band energies (10 atoms, 256 k-points, bands at 50 k-points): 33 s on 4 vCPUs (AMD EPYC).", "r²SCAN single point with band energies, 6 runs (10 atoms, 256 k-points): from 9 s (bands at 115 k-points) to 34 s (bands at 320 k-points) on 16 vCPUs, summing to 2.6 min.", "BoltzTraP2, band interpolation and Boltzmann transport, 4 runs (10 atoms, 7 bands): from 4 s (50 irreducible k-points) to 7 s (660 irreducible k-points) on 4 vCPUs (AMD EPYC), summing to 20 s.", "Together these used 45 vCPU-minutes."]}}